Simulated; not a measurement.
{"formula": "Gd2TeSe2", "space_group": "Immm", "property": "magnetocrystalline anisotropy and orbital moments", "method": {"name": "r²SCAN with spin–orbit coupling, in the projected form, by second variation, and then self-consistently", "program": "dft", "known_error": "On insulators of Gd and Eu in our tests, the results that passed our checks missed the measured anisotropy by up to 0.4 meV for each such atom. r²SCAN has no unique form for spins that can tilt. On 60 random magnets with small cells, in the DFT code but with older PAW data and coarser k-meshes, the spin–orbit part in its multicollinear form, which we trust less, differed from the projected form's by a median of 21%, and had the other sign for 6."}, "notes": ["These values belong to the calculated collinear order, which may well not be the real one, and another order would have others.", "A half-filled f shell has next to no orbital moment, so its own anisotropy is small. In our tests on gadolinium and on compounds of it and of europium, the results that passed our checks missed the measured anisotropy by up to 0.4 meV for each such atom in insulators, in r²SCAN, and by up to 1.8 in metals, in PBEsol.", "The anisotropy is for 0 K, and includes the dipolar energy. We haven't tested the orbital moments against measurements.", "The remaining notes are on the crystal's structure and ground state.", "The gap in r²SCAN+rVV10 is typically 20 to 30% too narrow, by our tests.", "With spin–orbit coupling a gap in r²SCAN+rVV10 is usually too narrow, so it needn't be nearer the real one than the gap without.", "r²SCAN+rVV10 can choose the wrong magnetic order, or give one to a crystal that really has none."], "values": {"anisotropy_constant_MJ_per_m3": 0.28, "anisotropy_energy_meV_per_magnetic_atom": 0.14, "easy_axis": "[0 1 −0.13]", "hard_axis": "[0 0.72 1]", "direction_is_clear_of_the_known_error": false, "orbital_moments_μB": {"spins along [0 1 −0.13]": {"Gd": 0.019}, "spins along a": {"Gd": 0.018}}}, "structure": {"cell": {"a": 4.278, "b": 5.674, "c": 13.457}, "sites": [["Gd", "4i", 0, 0, 0.1651], ["Te", "2b", 0, 0.5, 0.5], ["Se", "4j", 0.5, 0, 0.308]], "relaxed_in": "r²SCAN+rVV10", "starting_structure": "a calculated one, made by putting other elements into a structure from the Materials Project or the Crystallography Open Database and relaxing it with the learned potential PET-OMat"}, "ground_state": {"method": "r²SCAN+rVV10", "program": "dft", "energy_above_hull_meV_per_atom": 33, "magnetic_order": "antiferromagnetic"}, "notes_on_the_results": {"notes": ["In the calculated order, spins are opposed in half of the Gd–Gd pairs at 4.22 Å and in none at 4.28 Å. The real crystal's pattern can be another.", "Spin–orbit coupling is added to the collinear state by second variation, and then self-consistently. In r²SCAN the spin moments within atomic spheres are Gd ±6.99 μB. Without spin–orbit coupling, and on a rough k-mesh, the gap is about 1.7 eV. With the coupling, the narrowest in the self-consistent runs is 1.62 eV.", "The easiest direction comes out as [0 1 −0.13]. Spins along a cost 0.144 meV per magnetic atom more, and along [0 0.72 1], the hardest, 0.242. The barrier between the first two is K = 0.282 MJ/m³, to within about 0.012 from the k-points and their smearing. K is less than semilocal functionals can miss by for half-filled f shells, so which direction is easier isn't settled. The order has less symmetry than the crystal, and this is for the domain whose spins are reversed by the shortest step along [1 1 −1] and kept by that along [111].", "In meV per magnetic atom, the energy along a less that along [0 1 −0.13] is made of +0.247 from spin–orbit coupling in second variation, −0.010 from making it self-consistent and −0.093 from the dipolar fields between the atoms (without a sample's shape). Half the change in each element's spin–orbit energy is Gd +0.181, Te +0.126, Se −0.043. That splits what two elements cause together equally between them, and would add up to the first part if second order were exact.", "Orbital moments are means over a site's atoms, projected on orthogonalised (Löwdin) atomic orbitals, in second variation, and positive where parallel to the atom's spin.", "The dipolar part is summed over the spin density of the run without spin–orbit coupling. It leaves out each atom's field on itself, taking an atom to be all the points that lie nearest to it.", "In its projected form, r²SCAN sees the spin density only along the direction that is being tested, so a tilt of the spins away from that direction has no exchange field.", "The finest k-mesh has 288 points, with a smearing of 0.05 eV. The directions are compared by their free energies at that smearing. The PAW data and the cutoff, of 495 eV, are the defaults of the DFT code."]}, "run_times": {"this_property": ["r²SCAN single point (10 atoms, 36 k-points, spin-polarised): 75 s on 16 vCPUs (Intel Xeon).", "NumPy and SciPy, dipolar sum over the spin density: 26 s on 16 vCPUs (Intel Xeon).", "r²SCAN single point with force-theorem magnetic anisotropy, continued from the converged state, 2 runs (10 atoms, 36 k-points, spin-polarised): 77 s and 2.2 min (288-point k-mesh for the non-self-consistent bands) on 16 vCPUs (Intel Xeon).", "r²SCAN+SOC single point, 4 runs (10 atoms, 288 k-points, non-collinear): 2.4 to 5.2 min each on 16 vCPUs (Intel Xeon), summing to 13 min.", "Together these used 4.9 vCPU-hours."]}}